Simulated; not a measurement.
{"material": "amorphous Ni₆₇Si₃₃", "nominal_atomic_percent": {"Ni": 67, "Si": 33}, "how_its_cells_were_made": "The learned potential PET-MAD-S 1.6 cooled 6 melts of about 100 atoms (starting temperature 1600 to 1800 K) at 18 to 19 K/ps, with its pressure corrected to DFT's, to 45% of their starting temperature, and then to 300 K in a few ps. VASP, in r²SCAN at one k-point, without spin, then relaxed each glass's atoms and volume at 0 K. So fast a quench leaves more disorder than a real glass has, and the composition may really crystallise or unmix.", "cell": "Number 1 of 6. One cell's values scatter about the glass's.", "atoms_in_the_cell": {"Ni": 67, "Si": 33}, "structure": {"method": "A learned potential's quench, relaxed in r²SCAN by VASP.", "cubic_cell_side_angstrom": 10.32, "positions_angstrom": {"Ni": [[2.12, 8.17, 4.84], [9.68, 9.85, 2.96], [0.08, 3.36, 8.28], [7.77, 4.11, 8.38], [3.77, 4.78, 8.49], [8.65, 6.75, 4.84], [9.52, 9.91, 8.96], [3.47, 3.68, 3.28], [4.4, 1.52, 5.74], [0.25, 5.27, 0.97], [7.82, 8.04, 2.8], [4.99, 3.23, 1.2], [5.53, 3.95, 7.04], [2.5, 2.7, 9.33], [5.46, 7.32, 2.44], [8.65, 1.76, 8.26], [2.72, 4.62, 0.97], [0.17, 5.85, 8.06], [0.69, 6.85, 3.2], [6.26, 5.95, 8.63], [4.69, 1.47, 9.81], [7.09, 2.43, 10.16], [4.73, 5.82, 0.26], [3.12, 0.49, 8.09], [1.18, 1.28, 2.44], [6.25, 0.89, 1.43], [9.79, 7.75, 1.14], [4.59, 5.64, 4.64], [9.76, 2.38, 5.82], [1.44, 8.79, 9.72], [8.62, 5.96, 9.87], [6.99, 5.48, 3.32], [8.16, 9.54, 0.87], [2.54, 6.68, 9.27], [6.82, 5.45, 5.82], [7.98, 9.23, 4.98], [3.91, 0.16, 1.91], [1.47, 2.84, 4.44], [10.14, 4.68, 4.12], [8.84, 1.49, 1.47], [3.33, 3.82, 5.86], [9.12, 4.71, 6.35], [5.25, 1.79, 3.42], [5.75, 9.02, 0.56], [1.81, 1.99, 6.73], [9.39, 8.25, 6.94], [1.64, 9.01, 2.26], [2.64, 6.07, 6.63], [7.6, 10.0, 7.35], [6.55, 7.81, 6.8], [3.42, 8.33, 7.6], [1.08, 9.84, 7.17], [3.57, 8.0, 0.9], [0.93, 0.31, 4.78], [6.13, 1.64, 7.68], [2.04, 0.65, 0.22], [7.09, 1.2, 5.13], [5.4, 9.63, 8.35], [0.48, 6.47, 5.69], [3.13, 6.44, 2.77], [5.69, 9.61, 3.72], [7.49, 8.18, 9.12], [8.99, 3.81, 2.1], [4.49, 8.16, 5.4], [0.6, 2.79, 0.49], [7.93, 3.48, 4.34], [6.94, 4.81, 0.86]], "Si": [[7.59, 0.19, 3.03], [5.61, 3.56, 4.75], [3.03, 1.27, 3.86], [3.73, 9.7, 9.89], [6.46, 7.4, 4.53], [9.69, 2.05, 3.61], [9.43, 0.27, 6.36], [0.77, 1.24, 8.7], [3.0, 10.01, 5.91], [7.13, 0.29, 9.51], [7.14, 7.16, 0.82], [0.06, 10.14, 0.82], [5.74, 9.97, 6.08], [9.0, 6.05, 2.54], [7.6, 2.95, 6.5], [1.32, 7.67, 7.47], [6.95, 2.92, 2.29], [3.01, 2.3, 1.31], [3.96, 2.55, 7.73], [4.96, 5.11, 2.38], [1.64, 6.99, 1.06], [9.8, 7.71, 9.2], [4.8, 6.29, 6.9], [1.55, 4.67, 9.38], [4.91, 7.6, 9.23], [5.57, 3.84, 9.4], [1.14, 3.79, 2.46], [8.99, 3.65, 10.15], [8.21, 6.37, 7.53], [1.04, 4.19, 6.35], [3.7, 8.63, 3.22], [2.14, 5.38, 4.47], [10.19, 8.5, 4.66]]}}, "density": {"method": "The volume that VASP's r²SCAN gave after the learned potential's quench.", "known_error": "Against 31 measured amorphous metals it was 3% high on average, and its root-mean-square error in a change was 9%.", "g_per_cm3": 7.34}, "resistivity": {"method": "Calculated by the Kubo–Greenwood formula, in r²SCAN without spin, by our plane-wave PAW DFT code, at 500 eV on a shifted 3×3×3 mesh. The formula's delta function is broadened to a half-width of 0.1 eV at 1/e of its height. The conductivity is averaged over the axes. The structure is VASP's relaxed one, with no thermal motion, so the temperature enters only by the Fermi function. Spin–orbit coupling, localisation beyond the cell, and a real sample's impurities, voids and surfaces are left out.", "known_error": "It narrowly missed our bar on 93 measured amorphous metals with under 40% of Mn, Fe and Co. It was about 10% low on average, and the root-mean-square error of the logarithm was 26% (32% among films), against 53% for one constant. By a split made afterwards, the 71 that are based on transition metals give 21% against 28%, with 83% of clearly different pairs in the right order, where our bar is 85%. All ten that measure over 300 µΩ cm came out at 0.4 to 0.7 of that. Only one of the 93 held nitrogen, and none was a boride or phosphide of an early transition metal.", "cautions": ["Some of these results are doubtful; see the notes after them."], "at_300_k_microohm_cm": 143.0, "at_other_broadenings_microohm_cm": {"0.05 eV": 163.0, "0.2 eV": 136.0, "0.4 eV": 149.0}, "notes_on_the_results": {"cautions": ["In this cell, the program found no broadening at which the conductivity is level at 300 K.", "Among the checked alloys that were calculated at 100 to 200 µΩ cm, one constant did as well as this method (22%), so a small difference from another such alloy may not be real."]}}, "density_of_states": {"method": "Our sums over the same levels, in r²SCAN without spin, by our plane-wave PAW DFT code, each broadened by exp(−x²/s²) with s = 0.15 eV, and counting both spins.", "known_error": "It wasn't checked against measurements. A measured Sommerfeld coefficient is larger than the bare one, by the electrons' coupling to vibrations and spins.", "at_the_fermi_level_per_ev_and_atom": 0.49}, "run_times": ["r²SCAN ground state and Kubo–Greenwood sums in our DFT code (100 atoms): 148 s on 16 vCPUs (AMD EPYC)."]}